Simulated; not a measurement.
{"material": "amorphous SiO₂/largely crystalline HfO₂ with an oxide layer of 50% Ac and 50% Ge", "family": "dipole layers between amorphous silica and largely crystalline hafnia", "design": {"dopant": "Ge", "codopant": "Ac", "share": 50}, "added_cations_1e14_per_cm2": {"Ac": 3.63, "Ge": 3.63}, "method": "Learned potentials made this structure. NEP89 quenched the two films, and PET-MAD relaxed them, and then, with every mass set to 25 u, melted the middle of the stack at 5000 K, held it at 3200 K for 4.5 ps, cooled it to 1400 K in 9 ps and then to 100 K, and relaxed it. r²SCAN at 500 eV (PAW, Γ point, dipole correction) then relaxed it for up to 12 steps, towards 0.12 eV/Å. Atoms tagged 0 stayed where the potentials put them, and those tagged 2 moved as one body. The undoped stacks' and crystalline oxides' values were calculated beforehand in the DFT code, with the same PAW files. A threshold shift is the vacuum step of a blank, which is the same stack with a layer of HfO₂, less this stack's.", "check_against_measurements": "This method missed its check: for six elements, differences between mean shifts were 0.32 V off, where 0.25 was allowed and predicting no change gives 0.44. That supports a large change's direction, and not its size. The other quantities are unchecked. No measured shift was compared for Ac. No measured shift was compared for Ge.", "limits": "There is no silicon channel, gate metal or fixed charge, and the layer was put at the interface by hand. The potentials have no explicit long-range electrostatics. PET-MAD's energies favour large dipoles more than r²SCAN's do, so it probably exaggerates differences between layers. The slab's free faces can set its gap. The melt's height is fixed by an assumed volume for each oxide, which the added thickness mostly repeats.", "note": "This is one small glass. Its step scatters from glass to glass by 0.6 to 1.2 V, depending on the layer, so only the mean of many is a prediction. A state's shares are as the DFT code divides it among the atoms, and another division would give other shares.", "zero_of_the_shifts": "The blank only adds HfO₂ to HfO₂, which should shift nothing, yet its vacuum step lies 0.26 ± 0.05 V from that of the stack with no layer, for an unknown cause. So the zero of these shifts is unsure by about that much, and those from the blank were mostly more negative than the measured ones.", "threshold_shift_of_all_cells_V": {"mean": -0.442, "standard_error": 0.082, "cells": 124, "mean_from_the_stack_with_no_layer": -0.177}, "r2SCAN": {"vacuum_step_hafnia_less_silica_eV": -0.778, "slab_gap_eV": 3.89, "highest_filled_state_shares": {"O": 0.96, "Si": 0.0, "Hf": 0.02, "Ac": 0.01, "Ge": 0.01}, "lowest_empty_state_shares": {"O": 0.5, "Si": 0.02, "Hf": 0.36, "Ac": 0.02, "Ge": 0.11}, "threshold_shift_V": -0.489, "largest_force_left_eV_per_angstrom": 0.117, "dopants": {"Ac": {"effective_coordination_number": 5.5, "oxygen_bond_angstrom": 2.517, "share_of_its_oxygens_on_Si": 0.35, "share_of_its_oxygens_on_Hf": 0.75}, "Ge": {"effective_coordination_number": 4.15, "oxygen_bond_angstrom": 1.78, "share_of_its_oxygens_on_Si": 0.29, "share_of_its_oxygens_on_Hf": 0.71}}, "Si_O_Si_bridges": 42, "oxygens_on_one_Si": 12, "O_O_bonds": 0}, "structure_from_the_learned_potentials": {"cell_angstrom": [10.5, 10.5, 29.0], "elements": "O O Si O O O O O O Si Si O Si Si Si O O O Si O O O Si O O O Si Si O O Si O O O Si O Si O O Si O O O O O Si O Si O Si Si O O Si Si Si O O O O O Si O O O O Si Si O O O O Hf O O Hf Hf O O Hf O O O Hf O O O O O O O O O Hf O O O Hf Hf O O Hf O Hf O O Hf O Hf O Hf O O O Hf O Hf Hf O O O O O Hf Hf O Hf Hf Hf Hf O O O O O O Hf O O O O Hf O O O O O Ac Ac O O Ge O O Ac O O Ge Ge O O Ge O O Ac O", "tags": "0111101110000010111110111110000101101110001000100110001101101110110101012112212111112221121122221122211112222121211112222211211211111122112222221111111111111111111111", "positions_angstrom": [[4.499, 5.243, 7.866], [1.782, 1.984, 9.497], [5.068, 3.906, 11.8], [3.58, 2.511, 15.462], [3.925, 0.328, 14.157], [5.368, 9.921, 7.695], [4.326, 7.114, 12.556], [9.163, 0.596, 10.004], [0.329, 6.355, 9.501], [0.792, 3.009, 8.516], [7.914, 2.068, 6.242], [8.447, 5.785, 8.375], [2.76, 0.124, 5.501], [0.438, 2.083, 5.731], [9.267, 6.757, 9.442], [2.792, 8.955, 5.088], [0.756, 4.686, 11.497], [9.263, 8.404, 9.19], [1.41, 5.867, 10.595], [8.737, 6.563, 10.998], [1.804, 7.068, 11.586], [0.823, 3.657, 5.347], [5.62, 6.69, 11.717], [5.99, 0.99, 9.726], [9.276, 9.044, 11.675], [7.748, 2.606, 10.708], [2.156, 0.442, 10.052], [3.788, 9.513, 7.889], [1.086, 4.467, 7.797], [6.609, 2.054, 5.237], [2.963, 7.455, 5.919], [5.195, 6.582, 10.141], [4.731, 3.863, 5.611], [5.628, 2.429, 12.085], [4.322, 5.356, 9.45], [4.02, 1.155, 5.083], [0.16, 3.709, 12.635], [1.088, 0.477, 13.885], [6.798, 7.74, 12.113], [8.201, 5.135, 6.918], [9.337, 1.757, 5.488], [6.716, 5.608, 6.349], [10.074, 2.394, 11.88], [8.079, 3.522, 6.946], [2.84, 0.066, 7.121], [6.01, 0.874, 8.111], [4.87, 4.024, 10.195], [5.057, 2.26, 5.769], [9.622, 5.495, 6.148], [9.268, 2.155, 10.481], [6.617, 1.496, 11.146], [3.342, 8.028, 7.396], [1.396, 0.926, 5.041], [5.08, 5.308, 6.336], [2.743, 7.229, 12.893], [8.436, 7.732, 12.109], [7.493, 1.018, 7.432], [2.708, 0.65, 11.578], [1.254, 3.364, 13.792], [1.676, 6.366, 5.936], [2.751, 5.452, 9.81], [3.726, 0.917, 15.7], [9.926, 3.131, 9.361], [4.261, 6.503, 5.538], [3.325, 9.984, 9.395], [8.825, 7.423, 13.709], [0.707, 5.04, 6.285], [9.782, 9.61, 10.21], [0.707, 1.94, 7.313], [3.738, 4.098, 12.644], [5.08, 1.998, 7.382], [7.078, 0.421, 12.216], [8.996, 4.795, 22.42], [5.554, 2.362, 19.79], [0.576, 8.534, 15.574], [3.744, 2.208, 23.525], [7.244, 2.209, 23.527], [3.472, 5.352, 18.305], [5.493, 6.157, 23.9], [2.062, 9.574, 18.272], [1.318, 7.748, 18.733], [7.597, 2.373, 17.997], [7.09, 10.25, 18.205], [8.624, 9.004, 18.384], [0.24, 8.931, 22.144], [8.997, 3.353, 23.949], [3.744, 8.931, 22.141], [8.951, 10.068, 15.086], [7.346, 5.062, 18.128], [3.748, 6.209, 21.942], [6.726, 3.186, 15.084], [2.113, 5.294, 20.324], [7.238, 8.93, 22.142], [8.988, 10.043, 22.427], [7.242, 6.211, 21.942], [8.989, 0.909, 23.9], [0.289, 5.17, 18.403], [0.24, 6.469, 19.849], [5.492, 10.047, 22.43], [7.248, 3.68, 22.134], [1.993, 3.35, 23.943], [0.123, 1.207, 19.809], [3.382, 2.634, 18.216], [0.357, 0.303, 15.681], [8.982, 5.042, 20.234], [0.244, 6.211, 21.94], [5.496, 4.797, 22.418], [5.493, 0.912, 23.906], [0.241, 7.454, 23.53], [0.038, 10.239, 17.887], [3.742, 7.455, 23.53], [8.989, 10.277, 20.117], [8.988, 8.599, 23.954], [5.434, 5.284, 20.261], [8.996, 3.756, 18.432], [3.768, 0.084, 18.658], [7.281, 6.2, 19.754], [0.242, 2.208, 23.524], [1.992, 6.155, 23.896], [3.746, 3.679, 22.132], [1.992, 0.908, 23.897], [0.24, 0.96, 21.94], [4.505, 5.174, 15.586], [7.241, 1.214, 19.719], [7.239, 7.455, 23.531], [8.561, 7.788, 16.595], [3.133, 4.204, 14.518], [1.992, 10.042, 22.425], [5.213, 9.113, 18.654], [1.866, 3.808, 18.662], [5.608, 10.251, 20.333], [8.967, 2.367, 20.091], [10.015, 2.055, 15.551], [9.056, 7.544, 19.7], [3.75, 0.96, 21.943], [1.992, 8.598, 23.953], [3.754, 1.542, 19.944], [1.739, 10.316, 20.15], [7.24, 0.961, 21.943], [0.244, 3.68, 22.13], [5.489, 8.602, 23.959], [1.996, 4.794, 22.418], [8.992, 6.157, 23.898], [5.495, 3.355, 23.945], [6.084, 5.179, 12.244], [3.659, 8.535, 17.317], [9.259, 4.452, 16.353], [5.423, 3.437, 17.355], [7.476, 5.265, 14.995], [6.803, 7.808, 18.685], [0.867, 9.914, 10.113], [3.826, 6.073, 19.946], [2.348, 6.186, 14.06], [1.556, 4.323, 16.119], [2.394, 6.744, 16.501], [0.264, 2.57, 18.24], [4.227, 7.746, 19.751], [2.533, 10.436, 13.145], [0.036, 3.709, 15.339], [5.181, 0.715, 16.349], [2.332, 0.309, 16.416], [9.386, 8.357, 15.177], [2.49, 8.72, 13.394], [9.572, 4.336, 13.735], [6.896, 0.963, 14.524], [1.876, 2.492, 20.235]]}, "structure_after_r2SCAN": {"cell_angstrom": [10.5, 10.5, 29.0], "elements": "O O Si O O O O O O Si Si O Si Si Si O O O Si O O O Si O O O Si Si O O Si O O O Si O Si O O Si O O O O O Si O Si O Si Si O O Si Si Si O O O O O Si O O O O Si Si O O O O Hf O O Hf Hf O O Hf O O O Hf O O O O O O O O O Hf O O O Hf Hf O O Hf O Hf O O Hf O Hf O Hf O O O Hf O Hf Hf O O O O O Hf Hf O Hf Hf Hf Hf O O O O O O Hf O O O O Hf O O O O O Ac Ac O O Ge O O Ac O O Ge Ge O O Ge O O Ac O", "tags": "0111101110000010111110111110000101101110001000100110001101101110110101012112212111112221121122221122211112222121211112222211211211111122112222221111111111111111111111", "positions_angstrom": [[4.499, 5.243, 7.866], [1.788, 2.034, 9.48], [5.021, 4.048, 11.77], [3.479, 2.745, 15.315], [3.552, 0.513, 14.125], [5.368, 9.921, 7.695], [4.198, 7.331, 12.451], [9.089, 0.701, 9.902], [0.289, 6.522, 9.305], [0.792, 3.009, 8.516], [7.914, 2.068, 6.242], [8.447, 5.785, 8.375], [2.76, 0.124, 5.501], [0.438, 2.083, 5.731], [9.217, 6.872, 9.347], [2.792, 8.955, 5.088], [0.676, 4.861, 11.301], [9.159, 8.51, 9.057], [1.35, 6.022, 10.408], [8.693, 6.693, 10.897], [1.779, 7.308, 11.28], [0.823, 3.657, 5.347], [5.482, 6.872, 11.601], [5.941, 1.01, 9.722], [9.209, 9.166, 11.533], [7.64, 2.704, 10.58], [2.109, 0.462, 9.986], [3.788, 9.513, 7.889], [1.086, 4.467, 7.797], [6.609, 2.054, 5.237], [2.963, 7.455, 5.919], [5.056, 6.715, 10.041], [4.731, 3.863, 5.611], [5.594, 2.58, 12.065], [4.259, 5.419, 9.416], [4.02, 1.155, 5.083], [0.064, 3.903, 12.454], [0.709, 0.564, 13.611], [6.683, 7.918, 11.885], [8.201, 5.135, 6.918], [9.337, 1.757, 5.488], [6.716, 5.608, 6.349], [9.959, 2.573, 11.75], [8.079, 3.522, 6.946], [2.84, 0.066, 7.121], [6.01, 0.874, 8.111], [4.859, 4.124, 10.162], [5.057, 2.26, 5.769], [9.622, 5.495, 6.148], [9.163, 2.257, 10.38], [6.557, 1.591, 11.13], [3.342, 8.028, 7.396], [1.396, 0.926, 5.041], [5.08, 5.308, 6.336], [2.583, 7.384, 12.675], [8.32, 7.889, 11.954], [7.493, 1.018, 7.432], [2.606, 0.64, 11.517], [1.118, 3.452, 13.585], [1.676, 6.366, 5.936], [2.684, 5.486, 9.698], [3.308, 1.155, 15.628], [9.876, 3.175, 9.25], [4.261, 6.503, 5.538], [3.298, 9.988, 9.38], [8.62, 7.624, 13.561], [0.707, 5.04, 6.285], [9.703, 9.715, 10.069], [0.707, 1.94, 7.313], [3.647, 4.234, 12.528], [5.08, 1.998, 7.382], [7.012, 0.575, 12.248], [8.411, 5.258, 22.037], [5.021, 2.834, 19.498], [0.189, 8.898, 15.404], [3.159, 2.671, 23.143], [6.659, 2.672, 23.145], [2.897, 5.784, 17.946], [4.908, 6.62, 23.518], [1.485, 9.899, 17.992], [0.743, 8.086, 18.363], [7.022, 2.849, 17.673], [6.686, 10.74, 17.794], [8.125, 9.444, 18.073], [-0.345, 9.394, 21.761], [8.412, 3.816, 23.567], [3.159, 9.394, 21.758], [8.542, 10.352, 14.849], [6.884, 5.6, 17.719], [3.163, 6.672, 21.559], [6.272, 3.652, 14.914], [1.543, 5.741, 19.947], [6.653, 9.393, 21.76], [8.404, 10.506, 22.044], [6.657, 6.674, 21.559], [8.404, 1.372, 23.517], [-0.295, 5.549, 18.065], [-0.335, 6.864, 19.479], [4.907, 10.51, 22.047], [6.664, 4.144, 21.751], [1.408, 3.813, 23.561], [-0.417, 1.632, 19.441], [2.855, 3.052, 17.873], [-0.101, 0.669, 15.389], [8.381, 5.484, 19.88], [-0.341, 6.674, 21.558], [4.912, 5.26, 22.036], [4.908, 1.375, 23.524], [-0.344, 7.917, 23.147], [-0.51, 10.633, 17.56], [3.158, 7.918, 23.147], [8.419, 10.714, 19.79], [8.403, 9.062, 23.572], [4.857, 5.782, 19.841], [8.465, 4.187, 18.113], [3.103, 0.447, 18.522], [6.721, 6.714, 19.372], [-0.343, 2.671, 23.141], [1.407, 6.618, 23.514], [3.161, 4.142, 21.749], [1.407, 1.371, 23.514], [-0.345, 1.423, 21.558], [4.058, 5.58, 15.357], [6.702, 1.658, 19.361], [6.654, 7.918, 23.148], [8.114, 8.104, 16.344], [2.852, 4.372, 14.313], [1.407, 10.505, 22.042], [4.696, 9.723, 18.114], [1.311, 4.228, 18.244], [5.129, 10.715, 19.906], [8.438, 2.804, 19.747], [9.509, 2.378, 15.124], [8.484, 7.975, 19.388], [3.165, 1.423, 21.56], [1.407, 9.061, 23.57], [3.209, 2.04, 19.594], [1.049, 10.659, 19.852], [6.655, 1.424, 21.561], [-0.341, 4.143, 21.747], [4.904, 9.065, 23.576], [1.411, 5.257, 22.036], [8.408, 6.62, 23.516], [4.91, 3.818, 23.562], [5.961, 5.387, 12.183], [3.062, 9.025, 16.904], [8.822, 4.773, 16.056], [4.901, 4.063, 17.215], [6.993, 5.76, 14.886], [6.231, 8.326, 18.32], [0.791, 9.982, 9.938], [3.241, 6.604, 19.545], [2.038, 6.259, 13.681], [1.148, 4.562, 15.897], [1.986, 7.139, 16.056], [-0.299, 2.964, 17.847], [3.61, 8.264, 19.289], [2.237, 10.52, 13.082], [-0.39, 4.03, 15.1], [4.639, 0.688, 16.419], [1.801, 0.799, 16.215], [9.018, 8.665, 14.982], [2.278, 8.795, 13.372], [9.497, 4.667, 13.474], [6.525, 1.398, 14.541], [1.295, 2.917, 19.851]]}, "run_times": ["melt and quench of 2 cells with the learned potential PET-MAD, 64 runs (166 atoms): 2,563 to 6,130 s each on 4 vCPUs (AMD EPYC, Intel Xeon).", "r²SCAN relaxation, 128 runs (166 atoms): 280 to 3,673 s each on 16 vCPUs (AMD EPYC, Intel Xeon).", "HSE06 single point, 4 runs (166 atoms): 729 to 1,142 s each on 16 vCPUs (AMD EPYC)."]}